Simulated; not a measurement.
{"formula": "BiMg2IrO8", "space_group": "Cmmm", "property": "optical response and colour of a metal", "method": {"name": "r²SCAN", "program": "dft", "known_error": "In our tests on 21 metals, its reflectance near 633 nm missed the measured one by 4 percentage points in the median, but by 19 to 28 in copper, TiN and AuAl₂, and in an earlier test by 38 in VN."}, "notes": ["The spectrum is that of independent particles, without local fields or spin–orbit coupling. The free electrons' damping isn't calculated, but taken as 0.1 eV. The transitions between bands are smeared by 0.1 eV, and their lifetimes, which would smooth peaks and dips, are left out.", "A reflectance is a flat surface's at normal incidence, and the colour is that of its mirror reflection in daylight. They and ε are means over polarisations. The film is free-standing and has that mean ε, and the sunlight is AM1.5G. The sphere is far smaller than the wavelength, and a value for a range is a mean over photon energy. The dip is the lowest clear local minimum from 390 to 750 nm, and its place is only rough."], "caution": "Some of these results are doubtful; see the notes after them.", "structure": {"cell": {"a": 6.496, "b": 6.665, "c": 6.417}, "sites": [["Bi", "2a", 0, 0, 0], ["Mg", "4l", 0, 0.5, 0.2494], ["Ir", "2d", 0, 0, 0.5], ["O", "4g", 0.3101, 0, 0], ["O", "4h", 0.2791, 0, 0.5], ["O", "8n", 0, 0.1932, 0.2766]], "relaxed_in": "r²SCAN", "starting_structure": "a calculated one from the Alexandria database"}, "values": {"unscreened_plasma_energy_of_free_electrons_eV": null, "polarisation_of_plasmon_and_onset": "none, as they are those of the mean ε", "lowest_plasmon_eV": null, "interband_onset_eV": 0.45, "reflectance_percent": {"450 nm": 22, "550 nm": 39, "633 nm": 41, "650 nm": 40}, "permittivity_at_633_nm": {"ε1": 6.7, "ε2": 13}, "dip_in_reflectance": {"wavelength_nm": 480, "reflectance_percent": 21}, "interband_ε2": {"0.5 eV": 1.5, "0.75 eV": 5.7, "1 eV": 4.9, "1.25 eV": 7.6, "1.5 eV": 8.7, "2 eV": 14, "3 eV": 8.4, "5 eV": 3.0}, "colour_CIELAB": {"L*": 67, "a*": 3, "b*": 20, "C*": 21}, "sunlight_absorbed_by_an_opaque_piece_percent": 67, "daylight_through_a_10_nm_film_percent": 47, "width_of_hyperbolic_range_eV": 0.0, "absorption_of_a_small_sphere_in_water_um2_per_um3": {"400 to 700 nm": 18, "700 to 1350 nm": 4.7}, "mean_interband_ε2_from_800_to_2500_nm": 6.0}, "ground_state": {"method": "r²SCAN", "program": "dft", "energy_above_hull_meV_per_atom": 62, "magnetic_order": "none"}, "notes_on_the_results": {"notes": ["In this method it is a semimetal, whose few free carriers depend on how the Fermi level is smeared. Their plasma energy comes out about 0.9 eV (1.0 along a, 0.7 along b and 0.9 along c), which is too rough to count as a value, and the plasmon gets none either.", "Up to 8 eV, the mean ε₂ of the transitions between bands has local peaks of 14 at 2.0 eV, 8.4 at 3.0 eV and 3.5 at 5.8 eV. It first reaches 1 at 0.45 eV.", "At 633 nm, by axis, ε is 16 + 19i along a, 1.3 + 7.2i along b and 3.2 + 13i along c. Depending on the polarisation, it reflects 48% along a, 33% along b and 43% along c, a contrast of 15 points.", "Between 0.5 and 5 eV, a small sphere of it in water absorbs with its most prominent peak at 3.68 eV, where its cross-section for each volume is 45 μm² per μm³ and ε is −1.0 + 3.8i for the polarisation that absorbs most. The sphere's plasmon needs ε₁ near −3.5 and a small ε₂.", "From 3.01 eV to 3.82 eV, ε₁ is negative for one polarisation and positive for another, and that is the widest of several such stretches. But to count as hyperbolic it has to be larger in size than ε₂ in both, and no such range is 0.05 eV wide. Within that stretch it comes nearest at 3.20 eV, where ε is −2.0 + 7.8i along a, 2.8 + 1.5i along b and −2.5 + 6.0i along c.", "The remaining notes are on the crystal's structure and ground state.", "The ground state's bands, in r²SCAN, touch or overlap only slightly, and that functional can close a real gap."]}, "run_times": {"this_property": ["r²SCAN single point with independent-particle optics (12 atoms, 500 k-points, 51 empty bands): 12 min on 4 vCPUs (AMD EPYC)."]}}